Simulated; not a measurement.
{"formula": "Ba2SrTi2O7", "space_group": "I4/mmm", "property": "relaxed structure and formation energy", "method": {"name": "r²SCAN", "program": "dft", "known_error": "On oxides and halides in our tests, it missed measured formation enthalpies by 0.07 eV per atom and volumes by 1% on average. Its competing phases and elements may have used any of our builds. Put on one zero, their energies agreed within 0.13 meV per atom in nine of ten, but about one magnetic run in fifty ended in another state."}, "notes": ["A learned potential took the relaxation's first steps, and DFT finished it. No distortion of lower symmetry was looked for, except any that an order of spins or orbitals brings, so the crystal may be unstable against one.", "The hull is built from a list of measured and predicted phases of these elements, in the same method. Most of those were relaxed by a learned potential and then loosely by DFT, which in a few left the potential's cell as it was.", "In our tests the cohesive energies of 22 transition metals missed by 0.4 eV per atom on average, and a compound carries its elements' errors in proportion.", "A label such as O1 counts that element's sites, in the structure's order.", "The formation energy is relative to bcc Ba, fcc Sr (ferromagnetic in r²SCAN, unlike the real metal; the moments lower that metal by about 8 meV per Sr atom), ω-Ti (lower in r²SCAN than its usual form) and O₂ molecules.", "Our list of phases has no other structure of this formula, so none was compared.", "The gap in r²SCAN is typically 20 to 30% too narrow, by our tests."], "structure": {"cell": {"a": 3.965, "c": 21.178}, "sites": [["Ba", "4e", 0, 0, 0.1826], ["Sr", "2a", 0, 0, 0], ["Ti", "4e", 0, 0, 0.4075], ["O", "2b", 0, 0, 0.5], ["O", "4e", 0, 0, 0.3149], ["O", "8g", 0, 0.5, 0.0908]], "relaxed_in": "r²SCAN", "before_relaxation": {"source": "a calculated one, made by putting other elements into a structure from the Materials Project or the Crystallography Open Database and relaxing it with the learned potential PET-OMat", "space_group": "I4/mmm", "cell": {"a": 4.001, "c": 21.371}, "sites": [["Ba", "4e", 0, 0, 0.1822], ["Sr", "2a", 0, 0, 0], ["Ti", "4e", 0, 0, 0.4076], ["O", "2b", 0, 0, 0.5], ["O", "4e", 0, 0, 0.3147], ["O", "8g", 0, 0.5, 0.0906]]}}, "values": {"formation_energy_eV_per_atom": -3.347, "energy_above_hull_meV_per_atom": 10, "cohesive_energy_eV_per_atom": 6.27, "band_gap_eV": 2.35, "gap_is_direct": false, "least_direct_gap_eV": 2.52, "density_g_per_cm3": 5.69, "volume_Å3_per_atom": 13.87, "magnetic_order": "none", "dimensions_of_bonding": 3, "is_polar": false, "nearest_neighbours_Å": {"Ti–O": 1.96, "Sr–O": 2.76, "Ba–O": 2.78}, "neighbours": {"Ba": "9 O (4 at 2.78 and 5 at 2.80 Å)", "Sr": "12 O (8 at 2.76 and 4 at 2.80 Å) [SrO₁₂ cuboctahedron]", "Ti": "6 O (2 at 1.96 and 4 at 1.98 Å) [TiO₆ octahedron]", "O1": "2 Ti at 1.96 Å (180° apart) and 4 Sr at 2.80 Å", "O2": "1 Ti at 1.96 Å and 5 Ba at 2.80 Å", "O3": "2 Ti at 1.98 Å (178° apart), 2 Sr at 2.76 Å and 2 Ba at 2.78 Å"}, "shortest_distances_of_other_pairs_Å": {"Ba–Ti": 3.39, "Sr–Ti": 3.42, "Ba–Sr": 3.87, "Ti–Ti": 3.92, "Ba–Ba": 3.96, "Sr–Sr": 3.96}, "lowest_mixture_of_other_formulas": [{"formula": "Ba2TiO4", "space_group": "P2_1/c", "share_of_atoms": 0.438, "formation_energy_eV_per_atom": -3.286, "structure_is_from": "the Materials Project"}, {"formula": "Sr4Ti3O10", "space_group": "I4/mmm", "share_of_atoms": 0.354, "formation_energy_eV_per_atom": -3.413, "structure_is_from": "the Materials Project"}, {"formula": "BaTiO3", "space_group": "R3m", "share_of_atoms": 0.208, "formation_energy_eV_per_atom": -3.408, "structure_is_from": "the Materials Project"}], "energy_above_that_mixture_meV_per_atom": 10}, "notes_on_the_results": {"notes": ["Through its 9 O, Ba shares faces with 4 Ba, 1 Sr and 4 Ti, edges with 4 Ba, and corners with 4 Ba, 4 Sr and 1 Ti. Through its 12 O, Sr shares faces with 2 Ba, 4 Sr and 8 Ti, and corners with 8 Ba and 4 Sr. Through its 6 O, Ti shares faces with 4 Ba and 4 Sr, and corners with 1 Ba and 5 Ti (Ti–O–Ti 178 to 180°).", "No moments survive from a start with parallel spins.", "The band gap is indirect, from the zone-boundary point k = (0.5, 0, 0.5) to Γ. The least direct gap lies at the zone-boundary point k = (0, 0, 1). Here k is in the reciprocal axes of the conventional cell."]}, "run_times": {"relaxation_and_ground_state": ["The learned potential PET-MAD, first guess at the structure, which DFT may not use (12 atoms): 11 s on 4 vCPUs (AMD EPYC).", "r²SCAN single point, 2 runs (12 atoms): 10 s (64 k-points, spin-polarised) and 12 s (256 k-points) on 4 vCPUs (Intel Xeon 6975P-C).", "r²SCAN relaxation (12 atoms, 64 k-points, 5 steps): 8 s on 4 vCPUs (Intel Xeon 6975P-C).", "r²SCAN single point with band energies, 2 runs (12 atoms, 64 k-points): 6 s (bands at 57 k-points) and 12 s (bands at 35 k-points) on 4 vCPUs.", "Together these used 3.9 vCPU-minutes."]}}